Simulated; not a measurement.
{"formula": "Fe5Co6Zn", "space_group": "Immm", "property": "electric field gradients and quadrupole couplings", "method": {"name": "r²SCAN", "program": "dft", "known_error": "In our tests on 74 crystals, none a known magnet or with a U, 83 quadrupole couplings lay typically 10% from the measured ones, but small ones can be far off, and in four salts with nearly degenerate d orbitals Fe's Mössbauer splittings were mostly 1.6 to 3 times too large."}, "notes": ["The gradients are for atoms at rest. Vzz is the tensor's principal value of largest size. A coupling is the size of eQVzz/h, for the isotope's tabulated quadrupole moment Q (Stone, IAEA, INDC(NDS)-0833, 2021). A site's number counts its element's sites in the structure's order.", "The gradients are those of the magnetic state, whose order, uneven filling of the orbitals or slight distortion can give a site a gradient or an asymmetry that the structure's symmetry forbids. Where it makes a site's atoms differ, the largest is given. An NQR line leaves out the hyperfine field of that order, which would split it.", "The remaining notes are on the crystal's structure and ground state.", "r²SCAN puts the magnetic metals Cr, Fe and Co too low in energy beside many of their compounds, so one that has been made can seem unstable, most of all where that element is among its competing phases.", "r²SCAN can give a metal moments that are too large, or that the real one lacks, and can choose the wrong order."], "caution": "Some of these results are doubtful; see the notes after them.", "values": {"sites": {"Fe1": {"Vzz_1e21_V_per_m2": 1.74, "asymmetry": 0.92}, "Fe2": {"Vzz_1e21_V_per_m2": 0.91, "asymmetry": 0.87}, "Fe3": {"Vzz_1e21_V_per_m2": 0.24, "asymmetry": 0.33}, "Co1": {"Vzz_1e21_V_per_m2": -0.67, "asymmetry": 0.98, "isotope": "59Co", "quadrupole_coupling_size_MHz": 6.76, "highest_NQR_line_MHz": 1.3}, "Co2": {"Vzz_1e21_V_per_m2": -0.35, "asymmetry": 0.74, "Vzz_axis": "along c", "isotope": "59Co", "quadrupole_coupling_size_MHz": 3.55, "highest_NQR_line_MHz": 0.717}, "Zn": {"Vzz_1e21_V_per_m2": -0.58, "asymmetry": 0.14, "isotope": "67Zn", "quadrupole_coupling_size_MHz": 1.7, "highest_NQR_line_MHz": 0.508}}}, "structure": {"cell": {"a": 4.003, "b": 5.676, "c": 12.017}, "sites": [["Fe", "2a", 0, 0, 0], ["Fe", "4i", 0, 0, 0.3362], ["Fe", "4j", 0.5, 0, 0.167], ["Co", "4h", 0, 0.2589, 0.5], ["Co", "8l", 0, 0.2453, 0.1701], ["Zn", "2d", 0.5, 0, 0.5]], "relaxed_in": "r²SCAN", "starting_structure": "a calculated one from the Alexandria database"}, "ground_state": {"method": "r²SCAN", "program": "dft", "energy_above_hull_meV_per_atom": 7, "magnetic_order": "ferromagnetic"}, "notes_on_the_results": {"notes": ["At Co1, a coarser mesh of k-points changes the gradient by 7%.", "By Löwdin's projections, Co1's d orbitals hold 7.88 electrons, and dxy + dx²−y² − (dxz + dyz)/2 − dz² is −0.02, with z along the axis of Vzz; Co2's d orbitals hold 7.84 electrons, and dxy + dx²−y² − (dxz + dyz)/2 − dz² is −0.03, with z along the axis of Vzz. These counts move charge from anions to cations, so they compare only between sites with like neighbours, and to about 0.03 electron. A positive imbalance makes Vzz more positive, but uneven p orbitals, which aren't counted, often outweigh it.", "At Fe1, Fe2, Fe3 and Zn, a coarser mesh of k-points may change the gradient by up to a quarter, or by 0.04 × 10²¹ V/m² where it is small.", "Where the asymmetry is near 1, Vzz's sign and axis say little."]}, "run_times": {"this_property": ["r²SCAN single point with electric field gradients, 2 runs (12 atoms, spin-polarised): 67 s (576 k-points) and 85 s (1,536 k-points) on 16 vCPUs (AMD EPYC).", "r²SCAN single point (12 atoms, 576 k-points, spin-polarised): 47 s on 16 vCPUs (AMD EPYC).", "Together these used 53 vCPU-minutes."]}}